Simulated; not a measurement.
{"formula": "CaVNiP2", "space_group": "I-4m2", "property": "magnetic ground state among collinear orders", "method": {"name": "r²SCAN", "program": "dft", "known_error": "On metals of V to Ni other than oxides and halides in our tests, it told rightly whether a magnet has a net moment or is an antiferromagnet in 82 of 96, made strong magnets' net moments 14% too large on average, and gave moments to 13 of 22 that have no magnetic order. Its competing phases and elements may have used any of our builds. Put on one zero, their energies agreed within 0.13 meV per atom in nine of ten, but about one magnetic run in fifty ended in another state."}, "notes": ["The moments are spins alone, and a site's is that within a sphere whose radius is about 0.4 of its atom's shortest bond.", "The polarisation is averaged over about 0.1 eV.", "Moments that are too large can reverse the polarisation's sign, as they do in iron.", "In our tests r²SCAN made most magnetic metals' net moments too large, a few by over half. A weak moment can be several times too large, and even a large one may not be real."], "caution": "Some of these results are doubtful; see the notes after them.", "structure": {"cell": {"a": 3.841, "c": 11.228}, "sites": [["Ca", "2a", 0, 0, 0], ["V", "2c", 0, 0.5, 0.25], ["Ni", "2d", 0, 0.5, 0.75], ["P", "4e", 0, 0, 0.3619]], "relaxed_in": "r²SCAN", "starting_structure": "a calculated one from the Alexandria database"}, "values": {"magnetic_order": "ferromagnetic", "kind_of_order_is_decided_in_this_method": false, "net_moment_μB_per_formula_unit": 1.06, "magnetisation_T": 0.15, "site_moments_μB": {"V": 1.13, "Ni": -0.16, "P": -0.07}, "spin_polarisation_at_fermi_level_percent": 57, "list_of_orders": [{"order": "parallel spins", "energy_meV_per_magnetic_atom": 0}, {"order": "spins opposed in none of the V–V pairs at 3.84 Å and all at 6.24 Å", "energy_meV_per_magnetic_atom": 0.0}, {"order": "spins opposed in 1/4 of the V–V pairs at 3.84 Å and 3/4 at 6.24 Å", "energy_meV_per_magnetic_atom": 63}, {"order": "spins opposed in half of the V–V pairs at 3.84 Å and half at 6.24 Å (0.8 μB on V)", "energy_meV_per_magnetic_atom": 110}, {"order": "spins opposed in all of the V–V pairs at 3.84 Å and half at 6.24 Å (0.3 μB on V)", "energy_meV_per_magnetic_atom": 149}]}, "ground_state": {"method": "r²SCAN", "program": "dft", "energy_above_hull_meV_per_atom": 41}, "notes_on_the_results": {"notes": ["By their coarse meshes of k-points, the list's energies can be several meV off.", "The magnetic order is undecided, since the lowest states are too close to rank with confidence. One of them has opposed spins and no net moment, and the values are for another.", "This is the lowest state found from six collinear starts. The list's distances and energies, per V, are from rougher runs with fewer k-points, on the structure relaxed from parallel spins. With the two compared states relaxed and with the full k-points, the best other state lies 3.5 meV per V higher. The list leaves out the state without moments, which lies at +157."]}}